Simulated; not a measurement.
{"formula": "TbFe3(BO3)4", "space_group": "R32", "property": "band gap", "method": {"name": "HSE06, without phonons or spin–orbit coupling", "program": "our DFT code", "known_error": "In our tests on 44 magnetic insulators of 3d metals, HSE06 missed the measured gap, mostly an edge of absorption, by 0.7 eV on average, and was usually too wide."}, "notes": ["Whether the gap is direct is judged in the zone of the magnetic cell, which is twice as large as the crystal's primitive cell and folds its bands.", "Real 4f levels can lie within the gap, and absorb light below it.", "Excitations within a partly filled d shell can absorb light far below this gap.", "The remaining notes are on the crystal's structure and ground state.", "Tb is calculated as trivalent, with its 4f electrons held in the core, so their moment and levels are left out. Its PAW file is pslibrary's, regenerated with an added f projector that was set by agreement with VASP.", "r²SCAN+U can choose the wrong magnetic order, or give one to a crystal that really has none."], "structure": {"cell": {"a": 9.56, "c": 7.58}, "sites": [["Tb", "3a", 0, 0, 0], ["Fe", "9d", 0.4518, 0, 0], ["B", "3b", 0, 0, 0.5], ["B", "9e", 0.5504, 0, 0.5], ["O", "9e", 0.1438, 0, 0.5], ["O", "9e", 0.4069, 0, 0.5], ["O", "18f", 0.0231, 0.8133, 0.1812]], "relaxed_in": "r²SCAN+U (U = 2.5 eV on Fe)", "starting_structure": "a calculated one from the Materials Project"}, "values": {"band_gap_eV": 3.78, "gap_type": "direct", "least_direct_gap_eV": 3.78, "sizes_of_the_largest_moments_within_atomic_spheres_μB": {"Fe": 4.08}}, "measured": ["Measured on TbFe3(BO3)4 (P3121): ordered moment 4.4 μB (for Fe, roughly, at 2 K, by neutron diffraction, on a powder)."], "ground_state": {"method": "r²SCAN+U", "program": "our DFT code", "energy_above_hull_meV_per_atom": 19, "band_gap_eV": 2.69, "magnetic_order_without_4f_moments": "antiferromagnetic"}, "notes_on_the_results": {"notes": ["The remaining notes are on the crystal's structure and ground state.", "Tb's filled 4f level can really lie above the anions' bands, and narrow the gap greatly. Tb₂O₃'s measured optical gap is 3.8 eV (quoted by Gillen et al., arXiv:1208.0503), while in our test HSE06 gave 5.1 with Tb's 4f shell frozen."]}, "run_times": {"this_property": ["Our DFT code, HSE06 single point with band energies (40 atoms, 3×3×3 k-mesh, bands at 3 k-points, spin-polarised): 9.1 min on 16 vCPUs (AMD EPYC)."]}}